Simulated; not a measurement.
{"step": "Rh(EtCp)(chd)* + O* → Rh(chd)* + cyclo[C(CH2CH3)(O)CHCHCHCH]*", "covered_by": "O*, 12 in the cell, or 7.6 a nm²", "abbreviations": {"EtCp": "ethylcyclopentadienyl, C7H9", "chd": "1,3-cyclohexadiene, C6H8"}, "face": "Rh(111)", "about": "Part of a network of reactions for the thermal atomic layer deposition of Rh on itself. The slab was cut from the crystal at rev-vdW-DF2's lattice (a = 3.811 Å), and is 6.6 Å thick, with its lowest 50% of atoms held. In rev-vdW-DF2's tests of this slab with Cl, CO and an adatom, a finer k-mesh than the energies' moved an energy of adsorption by up to 0.01 eV (0.6%), a wider cell (where the site was the same) by 0.04 eV (2.1%), and more held layers by 0.06 eV (3.0%), where the percentages are of those energies' mean size. The clean slab has no moment in rev-vdW-DF2, but r²SCAN+rVV10 has a magnetic state that is 3 meV an atom lower, which isn't used.", "method": "Plane-wave PAW DFT in our DFT code. rev-vdW-DF2 made the structures and vibrations, from starts that learned potentials proposed, and r²SCAN+rVV10, optB88-vdW and RPBE are single points on those structures. optB88-vdW is close kin to rev-vdW-DF2, so their agreement shows little. RPBE has no dispersion, so it binds large fragments too weakly, to the slab and to each other. A star marks what is adsorbed. Energies are electronic, with no zero-point energy unless they say so. PET-MAD ran with D3 dispersion. The slab is Rh100, with its lowest 50 atoms held, in a cell of 1.57 nm² by 27.5 Å, with a dipole correction. Its k-mesh is 2×2 shifted for structures and 3×3 for energies, which are extrapolated from a Gaussian smearing of 0.2 eV. Each energy had a search for lower electronic states. rev-vdW-DF2's also tested for a magnet, and the other methods have spin only where it found one. In a bond or a structure the slab's atoms are marked (s) and the layer's (l), and z is from the slab's highest atom under the layer alone. Atoms count as bonded within 1.22 times the sum of their covalent radii plus 0.1 Å, and hollows of different stacking aren't told apart. Wavenumbers are with the slab held still, so by the reduced mass the stretch of a bond to one of its atoms is too low, by up to about half where that atom is much the lighter. The layer is held still too, so the stretch of a heavy atom's bond to one of its light atoms can be several times too low. The layer's copies are spectators, and whatever the equation names is added to them. Every structure has that same count, which stay whole on the slab but are arranged anew, and its energy is taken against the layer alone, as its own search arranged it, which needn't be the lowest way. What is added can squeeze the spectators into the rest of a small cell, which can cost more than on a wide face at this coverage. Only a metal atom that is added, bare or in a complex, may bond to spectators, and not if one of its ligands is their like. Any other bond to one counts as another species, and so as another step. Whether such a layer would form, or last at a process's temperature, isn't tested here. Each reactant and product is at its lowest found, in a cell of its own with the whole layer. But Rh(EtCp)(chd)* was sought by landing the free molecule, so a lower form may lie behind a barrier. A path may pass through such a form, and the values still count from the given one.", "the_layer_alone_in_rev-vdW-DF2": {"copies_by_their_bonds": {"O to 3 Rh": 12}}, "search": "The learned potential PET-MAD began 64 scans, and refined the lowest. DFT tried 1 of its lowest paths, and a lower one may exist. Moves between sites, of the spectators too, are taken to be faster than the step.", "known_errors": ["Against 15 barriers of small molecules on Ru, Rh, Ir and NiAl, derived from measurements (three are those of functionals that match molecular beams, one of them RPBE), the mean absolute error was 0.41 eV (46% of the mean size) in rev-vdW-DF2, 0.50 (55%) in r²SCAN+rVV10, 0.35 (39%) in optB88-vdW and 0.16 (18%) in RPBE. On average rev-vdW-DF2 put the 7 from the gas 0.56 eV (77%) too low, the 5 splittings on the surface 0.29 eV (31%) too low and the 3 recombinations 0.28 eV (22%) too high. In rev-vdW-DF2, 29 differences between them of over 0.2 eV (0.87 on average) were 58% off, and 86% had the right sign. So rev-vdW-DF2 missed our pass mark (0.2 eV and 25%, with differences under 50% off and 85% right in sign). RPBE met it. Trends between faces are barely tested. No measured case had a halogen, a precursor or a large ligand, or was on Mo or a silicide.", "In all 26 whole reactions that were checked against tabulated enthalpies (of metal halides, carbonyls and RuO₄), all four methods put the way from the gaseous precursor to the film too far uphill, by a mean 1.6 to 1.9 eV a molecule (47% to 57% of the mean size). Their spread doesn't show this error, and how it's shared among the steps is unknown.", "That check is of clean faces. Among spectators only two values were checked, water's binding among O on Ru and CO's barrier to burning among O on Rh (with 0.44 of a layer, against the measured 0.5), and the mean absolute error was 0.18 eV (20% of the mean size) in rev-vdW-DF2, 0.33 (37%) in r²SCAN+rVV10, 0.18 (21%) in optB88-vdW and 0.27 (30%) in RPBE. These are too few for a pass.", "A lower arrangement may exist. A fragment that is no step's reactant has seldom had such a start.", "Of 161 random states and tops on covered faces, a search twice as long from another seed found one lower by over 0.1 eV for 29 (18%), by 1.12 eV at most, and only a higher one for 25. It found one for 1 of the 2 that had none.", "In 14 random cases with no spin in the narrower cells, VASP's r²SCAN+rVV10 gave the saddles' heights over their two ends within 0.008 eV of this program's on average (1.0% of their mean size), and 0.04 eV at worst."], "outcome": "On the lowest proposed path DFT couldn't converge this step's saddle, so the barrier is only an estimate, which may be too high or too low. The top is no stationary point: DFT relaxed it with its reacting coordinates held where PET-MAD's path was highest, and with springs on any other bond within the adsorbate that was about to part. Its distances from the slab were held too, as a first relaxation slid away from that point or was otherwise unsound. ", "in_rev-vdW-DF2": {"apart": {"Rh(EtCp)(chd)*": "no bond to the slab", "O*": "O to 3 Rh"}, "at_the_top": {"bonds_to_the_slab_Å": {"C16–Rh(s)": [2.37], "O32–Rh(s)": [2.08, 2.11, 2.25]}, "own_bonds_Å": {"C2–C6": 1.52, "C6–C9": 1.49, "Rh1–C10": 2.16, "C9–C10": 1.46, "C10–C12": 1.48, "C12–C14": 1.36, "C9–C16": 1.44, "C14–C16": 1.46, "Rh1–C18": 2.17, "Rh1–C20": 2.2, "C18–C20": 1.42, "Rh1–C22": 2.28, "C20–C22": 1.41, "C22–C24": 1.49, "C24–C27": 1.54, "Rh1–C30": 2.24, "C18–C30": 1.41, "C27–C30": 1.51, "Rh1–O32": 2.11}, "bader_charge_e": 0.36, "bader_charges_e": {"Rh1": 0.74, "C2": 0.03, "C6": 0.04, "C9": 0.03, "C10": -0.09, "C12": -0.05, "C14": -0.03, "C16": -0.1, "C18": -0.07, "C20": -0.05, "C22": -0.05, "C24": 0.05, "C27": 0.05, "C30": -0.05, "O32": -0.84}, "work_function_eV": {"the_layer_alone": 6.37, "with_it": 4.27}, "wavenumbers_cm-1": "44i 32 37 73 74 95 113 122 127 139 146 171 174 189 208 231 253 271 282 305 318 338 368 393 426 526 534 545 563 596 624 719 733 770 776 801 806 818 826 856 892 899 910 930 954 976 980 987 996 1005 1008 1024 1043 1067 1106 1123 1133 1151 1158 1185 1212 1230 1253 1263 1300 1306 1337 1343 1355 1362 1388 1402 1420 1432 1433 1444 1456 1476 1490 2876 2886 2908 2929 2945 2968 2987 3008 3022 3037 3056 3070 3080 3086 3106 3126 3157", "to_the_nearest_spectators_Å": ["Rh1–O(l) 2.11", "H19–O(l) 2.07", "H15–O(l) 2.19"]}}, "notes": ["Rh(EtCp)(chd)* is bound differently on the clean face (C to 1 Rh (×4)), so the two faces' values are of unlike states.", "Some of the clean face's values are from a cell of another width.", "The clean face's top is no saddle."], "doubts": ["Some of these results are doubtful; see the notes after them."], "notes_on_the_results": {"doubts": ["Rh(EtCp)(chd)* has a moment, but r²SCAN+rVV10 would make the whole slab a magnet. So that method ran without spin, and its energy includes rev-vdW-DF2's change with spin, of -0.01 eV.", "Rh(EtCp)(chd)* has no bond to the surface, but a Bader charge of +0.59 e in rev-vdW-DF2. The energy of such a transfer of charge depends on the cell's area, and these functionals tend to overstate it."]}, "run_times": ["a search for a fragment's layers with the learned potential PET-MAD (133 atoms): 1,316 s on 16 vCPUs (AMD EPYC).", "anneals by molecular dynamics, and relaxations with a learned potential, and not DFT (112 atoms): 91 s on one shared H100.", "relaxations with a learned potential, and not DFT (112 atoms): 1 s on one shared H100.", "rev-vdW-DF2 relaxation of a slab in our DFT code, 5 runs (112 atoms): 83 to 113 s each on 16 vCPUs (AMD EPYC).", "rev-vdW-DF2 single point on a slab in our DFT code, with a search for lower electronic states, 4 runs (112 to 144 atoms): 72 to 2,392 s each on 16 vCPUs (AMD EPYC, Intel Xeon).", "a search for a fragment's poses with the learned potential PET-MAD (131 atoms): 1,600 s on 16 vCPUs (AMD EPYC).", "a search for a step's saddles with the learned potential PET-MAD, 2 runs (132 to 144 atoms): 6,003 to 7,699 s each on 16 vCPUs (AMD EPYC).", "a search for a fragment's poses among spectators with the learned potential PET-MAD (143 atoms): 718 s on 16 vCPUs (Intel Xeon).", "rev-vdW-DF2 search for a saddle and its ends in our DFT code, with the learned potential PET-MAD choosing the steps (144 atoms): 3,993 s on 16 vCPUs (AMD EPYC).", "r²SCAN+rVV10 single point on a slab in our DFT code, with a search for lower electronic states, 2 runs (112 to 144 atoms): 408 to 772 s each on 16 vCPUs (AMD EPYC, Intel Xeon).", "optB88-vdW single point on a slab in our DFT code, with a search for lower electronic states, 2 runs (112 to 144 atoms): 104 to 203 s each on 16 vCPUs (AMD EPYC, Intel Xeon).", "RPBE single point on a slab in our DFT code, with a search for lower electronic states, 2 runs (112 to 144 atoms): 100 to 133 s each on 16 vCPUs (AMD EPYC).", "rev-vdW-DF2 relaxation of a held top in our DFT code, with the learned potential PET-MAD choosing the steps (144 atoms): 269 s on 16 vCPUs (Intel Xeon).", "rev-vdW-DF2 force constants of an adsorbate by finite differences in our DFT code, 6 runs (144 atoms): 1,361 to 4,365 s each on 16 vCPUs (AMD EPYC, Intel Xeon)."]}